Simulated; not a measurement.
{"formula": "RbSn2Br5", "space_group": "I4/mcm", "property": "relaxed structure and ground state", "method": {"name": "r²SCANh", "program": "dft", "in_general": "The crystal is relaxed with density functional theory in a plane-wave PAW code, using r²SCANh, a hybrid of r²SCAN with a tenth of exact exchange, with spin. DFT starts from a learned potential's guess (PET-MAD or PET-OMat) where that lies near the starting structure, and from the starting structure too where the guess goes far. A few collinear magnetic orders are tried wherever a moment survives, and the relaxation keeps the starting symmetry unless such an order lowers it. All this is at 0 K, for perfectly ordered crystals, without zero-point energy, spin–orbit coupling, a Hubbard U or long-range dispersion forces. Here r²SCAN relaxes each crystal first and searches its magnetic orders. r²SCANh then relaxes it again on a coarser k-mesh, and its energy is corrected to the usual mesh by the change that r²SCAN shows between the two. That leaves an error of about 2 meV per atom in an insulator, and up to 20 in a metal. Where both functionals give a crystal no moments and a gap of over 0.15 eV, and r²SCAN shows that the coarser mesh displaces its structure, that is corrected in the same way."}, "structure": {"cell": {"a": 8.48, "c": 15.018}, "sites": [["Rb", "4a", 0, 0, 0.25], ["Sn", "8h", 0.1836, 0.6836, 0], ["Br", "4c", 0, 0, 0], ["Br", "16l", 0.1624, 0.6624, 0.367]], "relaxed_in": "r²SCANh", "starting_structure": "a calculated one from the Materials Project", "before_relaxation": {"space_group": "I4/mcm", "cell": {"a": 8.472, "c": 15.096}, "sites": [["Rb", "4a", 0, 0, 0.25], ["Sn", "8h", 0.1815, 0.6815, 0], ["Br", "4c", 0, 0, 0], ["Br", "16l", 0.1631, 0.6631, 0.3672]]}}, "values": {"volume_Å3_per_atom": 33.75, "density_g_per_cm3": 4.44, "formation_energy_eV_per_atom": -1.168, "band_gap_eV": 3.17, "least_direct_gap_eV": 3.38, "magnetic_order": "none"}, "notes_on_the_results": {"notes": ["Relaxed RbSn₂Br₅: space group I4/mcm, 16 atoms in the primitive cell, 33.75 Å³ per atom, 4.44 g/cm³", "Neighbours: Rb has 10 Br (8 at 3.63 and 2 at 3.75 Å). Sn has 4 Br (2 at 2.72 and 2 at 3.10 Å, the nearest two 94° apart) [SnBr₄, all to one side, with angles of 80, 94 and 150°; 4 more Br at 3.55 Å]. Br1 has 4 Sn at 3.10 Å and 2 Rb at 3.75 Å. Br2 has 1 Sn at 2.72 Å and 2 Rb at 3.63 Å.", "Formation energy: −1.168 eV per atom, from bcc Rb (space group Im-3m), grey Sn (space group Fd-3m) and solid Br₂ (space group Cmce).", "Magnetism: no moments.", "r²SCAN had relaxed the crystal to 33.87 Å³ per atom.", "Band gap (r²SCANh): 3.17 eV, indirect, from a point near k = (0.3, 0.3, 1) to the zone-boundary point k = (0, 0, 1). The least direct gap is 3.38 eV, at the zone-boundary point k = (0, 0, 1). On this structure r²SCAN's gap is 2.63 eV, and its least direct gap is 2.84 eV. Here k is in the reciprocal axes of the conventional cell."]}, "run_times": {"this_calculation": ["r²SCAN single point, 4 runs (16 atoms): from 7 s (16 k-points) to 13 s (75 k-points) on 4 vCPUs (AMD EPYC), summing to 44 s.", "r²SCAN relaxation (16 atoms, 16 k-points, 4 steps): 19 s on 4 vCPUs (Intel Xeon).", "r²SCANh relaxation (16 atoms, 16 k-points, 3 steps): 39 s on 16 vCPUs (Intel Xeon).", "r²SCAN single point with band energies, 2 runs (16 atoms, 16 k-points): 6 s (bands at 38 k-points) and 6 s (bands at 26 k-points) on 16 vCPUs (AMD EPYC).", "r²SCANh single point with band energies (16 atoms, 16 k-points, bands at 1 k-point): 16 s on 16 vCPUs (AMD EPYC).", "Together these used 22 vCPU-minutes."]}}